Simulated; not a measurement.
{"molecule": "Fe(CO)(NO)2", "what": "How carbonyldinitrosyliron ionises, takes up an electron and breaks into ions, in the gas", "formula": "CFeN2O3", "ligands": {"CO": "carbonyl", "NO": "nitrosyl"}, "about": "Each species is calculated as one molecule in vacuum, in its lowest form found. Molecules are chosen to fill series, and some have never been made.", "series": ["The ions of Fe(CO)ₙ(NO)2, in the gas", "The ions of Fe(CO)(NO)ₙ, in the gas", "Ions by the loss of CO from Fe(CO)(NO)ₙ, in the gas", "Ions by the loss of NO from Fe(CO)ₙ(NO)2, in the gas"], "method": {"program": "PySCF 2.15.1, with density fitting. Our own code converges most of its orbitals, by direct minimisation, moves the atoms, and does some of its sums in a faster order.", "structures": "Relaxed in ωB97X-D3(BJ) and def2-TZVP (def2-SVP on C and H past 12 atoms), with core potentials beyond Kr, and with diffuse s and p functions for an anion. Differences of its forces gave the harmonic vibrations. Hirshfeld's charges and spins rest on spherical, spin-restricted Hartree–Fock atoms in their ground configurations, with fractional fillings.", "search": "A neutral's shapes, conformers and spins were searched with the learned potential OrbMol-v2, and then with DFT. Each ion was relaxed in its likely spins, first in def2-SVP, from the neutral's structure, from forms that the potential proposed and, with up to 8 atoms, from stretched and bent ones. It's the lowest form that any start reached, even if its bonds changed. Other isomers weren't searched for, and may lie lower.", "energies": "Differences of single points on those structures, with all electrons and scalar relativity (X2C), in x2c-TZVPPall with diffuse s, p and d functions (on H, x2c-TZVPall with a diffuse s). Each electronic state is the lowest found in ωB97X-D3(BJ), and the other methods start from it. Open shells are unrestricted, and so is a singlet where that was found to lower it. The main method is ωB97M-V, whose VV10 term is added after convergence, and B2GP-PLYP is a double hybrid. Each species has the spin that is lowest in ωB97M-V, unless all three other functionals put another lower. PBE0, and r²SCAN more so, tend to spread a hole or an extra electron too widely, which makes such ions too stable. An anion counts only if it holds its electron, in ωB97M-V and at its own structure, since the energy of one that doesn't depends on the basis.", "CCSD(T)": "On BHandHLYP's determinant of the same state, in x2c-QZVPPall with diffuse s to f functions (on H, x2c-TZVPPall with diffuse s and p). The empty orbitals are cut to the natural ones with fillings over about 10⁻⁴, and MP2 adds the rest. The valence is correlated, with the outer core of groups 1 to 12 and the filled d shell of groups 13 and 14. It isn't extrapolated to a complete basis.", "shared_terms": "Every method's value includes the same spin–orbit shift, from two-component X2C with Boettger's screening, in a split-valence basis, with 30% exact and 70% non-collinear Slater exchange, whose spin part is scaled where a transition metal's spin would otherwise change. In tests that scaling itself lowered a state by up to 0.14 eV (2% of an ionisation energy), and which states had it isn't recorded. The shift can also miss much of a degenerate level's lowering, which matters most in small radicals of heavy metals. Adiabatic values and thresholds are for 0 K, with the same unscaled zero-point energies. Vertical ones have none. An affinity is positive where the anion lies below the neutral.", "neutrals_whose_search_was_refined_in_PBE0-D3(BJ)_in_dft": ["CO", "NO"]}, "checks_against_measurements": ["On 24 measured vertical ionisation energies of transition metals' compounds (d⁰ and d¹⁰ halides and oxides, metallocenes and two carbonyls), ωB97M-V is off by a mean of 0.22 eV (2.3%), which passes the limit of 5% that was set beforehand, as do its trends. It had no case like this one, so this counts as unchecked.", "On 23 measured adiabatic ionisation energies of transition metals' compounds (small oxides, carbonyls, Cp compounds and three monofluorides), ωB97M-V is off by a mean of 0.22 eV (2.9%), which passes the limit of 5% that was set beforehand, as do its trends. It had no case like this one, so this counts as unchecked.", "On 36 measured adiabatic electron affinities of transition metals' compounds (mostly oxides and carbonyls, with only two halides), ωB97M-V is off by a mean of 0.20 eV (9.8%), which passes the limit of 12% that was set beforehand, as do its trends. It had no case like this one, so this counts as unchecked.", "On 14 measured vertical detachment energies (two thirds of them of metal halides' closed-shell anions), ωB97M-V is off by a mean of 0.13 eV (2.7%), but that is too few to judge. It gave no value for 1 more. Its mean signed error is -2.0%, and its largest is 0.22 eV. Its differences between related molecules are 17% off, and 5 of the 5 that are clearly not zero have the right sign. The other methods' mean errors are PBE0-D3(BJ) 11.1% on 14, r²SCAN-D4 15.0% on 14, B2GP-PLYP-D3(BJ) 5.4% on 14, CCSD(T) 1.2% on 14.", "On 16 measured thresholds of dissociative ionisation (of halomethanes, three hydrides and three carbonyls), ωB97M-V is off by a mean of 0.25 eV (2.1%), which passes the limit of 3% that was set beforehand, as do its trends. It had no case like this one, so this counts as unchecked.", "Vertical affinities and the other thresholds have no check of their own."], "check_of_the_search": "120 of these molecules, of up to 25 atoms, were drawn at random and calculated again from other starts, with twice the search. Of 63 main-group ones, 59 kept their ionisation energies and adiabatic affinity within 0.05 eV (about 0.5% of an ionisation energy), and in 1 a value changed by over 0.2 eV or only one search found the ion. Of 57 with a transition metal, 54 kept their ionisation energies and adiabatic affinity within 0.05 eV (about 0.5% of an ionisation energy), and in none a value changed by over 0.2 eV or only one search found the ion.", "check_in_a_second_code": "Psi4 1.11 repeated ωB97M-V's single points for 56 small molecules drawn at random, from its own first guess and with no search for the electronic state. Of 99 adiabatic ionisation energies and affinities, 88 agree within 0.02 eV (about 0.2% of an ionisation energy, or 1% of an affinity), and 9 differ by over 0.1 eV. In 8 of those Psi4's total energies are the higher, as they would be if it stopped in a higher state. The median difference is 0.3 meV. ", "doubts": ["Some of these results are doubtful; see the notes after them."], "ionisation": {"vertical_ionisation_energy": {"eV": {"ωB97M-V": 8.19, "PBE0-D3(BJ)": 8.17, "r²SCAN-D4": 8.03, "B2GP-PLYP-D3(BJ)": 7.75, "CCSD(T)": 7.76}, "agreement": "They agree on its sign, and span 0.44 eV (5% of ωB97M-V's).", "of_which_eV": {"spin–orbit": 0.0}}, "adiabatic_ionisation_energy": {"eV": {"ωB97M-V": 7.73, "PBE0-D3(BJ)": 7.77, "r²SCAN-D4": 7.79, "B2GP-PLYP-D3(BJ)": 7.56, "CCSD(T)": 7.44}, "agreement": "They agree on its sign, and span 0.35 eV (5% of ωB97M-V's).", "of_which_eV": {"zero-point": -0.01, "spin–orbit": 0.0}}, "the_ion's_relaxation_from_the_neutral's_structure_in_ωB97M-V_eV": -0.46, "the_orbital_that_is_emptied_in_ωB97M-V": {"percent_on": {"N 2p": 47, "O 2p": 31, "Fe 3d": 12, "C 2p": 6, "beyond the free atoms' filled and partly filled shells": 4}, "rms_radius_Å": 2.2, "note": "One of the two states is a broken-symmetry singlet, which can make this orbital too local.", "without_that_electron_it_is_a": "doublet"}}, "attachment": {"vertical_electron_affinity": {"eV": {"ωB97M-V": 1.22, "PBE0-D3(BJ)": 1.26, "r²SCAN-D4": 1.41, "B2GP-PLYP-D3(BJ)": 0.96, "CCSD(T)": 1.35}, "agreement": "They agree on its sign, and span 0.45 eV (37% of ωB97M-V's).", "of_which_eV": {"spin–orbit": 0.0}}, "adiabatic_electron_affinity": {"eV": {"ωB97M-V": 1.44, "PBE0-D3(BJ)": 1.5, "r²SCAN-D4": 1.76, "B2GP-PLYP-D3(BJ)": 1.24, "CCSD(T)": 1.66}, "agreement": "They agree on its sign, and span 0.52 eV (36% of ωB97M-V's).", "of_which_eV": {"zero-point": 0.03, "spin–orbit": 0.0}}, "anion's_vertical_detachment_energy": {"eV": {"ωB97M-V": 1.61, "PBE0-D3(BJ)": 1.61, "r²SCAN-D4": 1.75, "B2GP-PLYP-D3(BJ)": 1.29, "CCSD(T)": 1.67}, "agreement": "They agree on its sign, and span 0.46 eV (29% of ωB97M-V's).", "of_which_eV": {"spin–orbit": 0.0}}, "the_ion's_relaxation_from_the_neutral's_structure_in_ωB97M-V_eV": -0.19, "the_extra_electron's_orbital_in_the_relaxed_anion_in_ωB97M-V": {"percent_on": {"Fe 3d": 84, "Fe 4s": 14}, "rms_radius_Å": 1.1, "note": "One of the two states is a broken-symmetry singlet, which can make this orbital too local.", "without_that_electron_it_is_a": "singlet"}}, "breaking": {"a_threshold_is": "The least energy that an electron has to bring, for two parts at rest in their lowest forms. An ion can appear later than that, since no barrier or rate of breaking is calculated, and attachment happens only at the molecule's resonances, which aren't calculated either. A negative threshold means that the step gives out energy. To break a bond into neutrals or an ion pair, an electron usually has to excite the molecule first, which can take several eV more than the energy given. Only the breaks that are listed were calculated, and another, such as one within a ligand or the loss of H2 or HX, may need less.", "breaks": [{"parts": [{"species": "Fe(NO)2", "name": "dinitrosyliron", "spins": {"Fe(NO)2": "singlet", "Fe(NO)2⁺": "doublet", "Fe(NO)2⁻": "doublet"}, "in_ωB97M-V_eV": {"adiabatic ionisation energy": 8.04, "adiabatic electron affinity": 1.75}}, {"species": "CO", "name": "carbon monoxide", "spins": {"CO": "singlet", "CO⁺": "doublet"}, "in_ωB97M-V_eV": {"adiabatic ionisation energy": 14.21}, "notes": ["No form of CO⁻ was found that holds its electron and lies less than 1 eV above CO, in ωB97X-D3(BJ) and without zero-point energy."]}], "thresholds": [{"bond dissociation energy at 0 K": "Fe(CO)(NO)2 → Fe(NO)2 + CO", "eV": {"ωB97M-V": 0.84, "PBE0-D3(BJ)": 1.14, "r²SCAN-D4": 1.76, "B2GP-PLYP-D3(BJ)": 0.87, "CCSD(T)": 1.3}, "agreement": "They agree on its sign, and span 0.92 eV (110% of ωB97M-V's).", "of_which_eV": {"zero-point": -0.08, "spin–orbit": 0.0}}, {"dissociative ionisation": "e⁻ + Fe(CO)(NO)2 → Fe(NO)2⁺ + CO + 2 e⁻", "eV": {"ωB97M-V": 8.88, "PBE0-D3(BJ)": 9.04, "r²SCAN-D4": 9.23, "B2GP-PLYP-D3(BJ)": 8.83, "CCSD(T)": 8.8}, "agreement": "They agree on its sign, and span 0.43 eV (5% of ωB97M-V's).", "of_which_eV": {"zero-point": -0.07, "spin–orbit": 0.0}, "dissociation_energy_of_Fe(CO)(NO)2⁺_into_these_in_ωB97M-V_eV": 1.15}, {"dissociative ionisation": "e⁻ + Fe(CO)(NO)2 → Fe(NO)2 + CO⁺ + 2 e⁻", "eV": {"ωB97M-V": 15.06, "PBE0-D3(BJ)": 15.12, "r²SCAN-D4": 15.6, "B2GP-PLYP-D3(BJ)": 14.89, "CCSD(T)": 15.3}, "agreement": "They agree on its sign, and span 0.71 eV (5% of ωB97M-V's).", "of_which_eV": {"zero-point": -0.08, "spin–orbit": 0.0}, "dissociation_energy_of_Fe(CO)(NO)2⁺_into_these_in_ωB97M-V_eV": 7.33}, {"dissociative attachment": "e⁻ + Fe(CO)(NO)2 → Fe(NO)2⁻ + CO", "eV": {"ωB97M-V": -0.9, "PBE0-D3(BJ)": -0.44, "r²SCAN-D4": 0.04, "B2GP-PLYP-D3(BJ)": -0.97}, "agreement": "They leave its sign open, as one is within 0.05 eV of zero, and span 1.01 eV (112% of ωB97M-V's).", "no_value": {"CCSD(T)": "Its electronic state wasn't found again."}, "of_which_eV": {"zero-point": -0.09, "spin–orbit": 0.0}, "dissociation_energy_of_Fe(CO)(NO)2⁻_into_these_in_ωB97M-V_eV": 0.54}, {"ion pair": "e⁻ + Fe(CO)(NO)2 → Fe(NO)2⁻ + CO⁺ + e⁻", "eV": {"ωB97M-V": 13.31, "PBE0-D3(BJ)": 13.53, "r²SCAN-D4": 13.88, "B2GP-PLYP-D3(BJ)": 13.06}, "agreement": "They agree on its sign, and span 0.82 eV (6% of ωB97M-V's).", "no_value": {"CCSD(T)": "Its electronic state wasn't found again."}, "of_which_eV": {"zero-point": -0.09, "spin–orbit": 0.0}}]}, {"parts": [{"species": "Fe(CO)(NO)", "name": "carbonyl(nitrosyl)iron", "spins": {"Fe(CO)(NO)": "doublet", "Fe(CO)(NO)⁺": "triplet", "Fe(CO)(NO)⁻": "singlet"}, "in_ωB97M-V_eV": {"adiabatic ionisation energy": 7.12, "adiabatic electron affinity": 1.23}}, {"species": "NO", "name": "nitric oxide", "spins": {"NO": "doublet", "NO⁺": "singlet", "NO⁻": "triplet"}, "in_ωB97M-V_eV": {"adiabatic ionisation energy": 9.35, "adiabatic electron affinity": 0.11}}], "thresholds": [{"bond dissociation energy at 0 K": "Fe(CO)(NO)2 → Fe(CO)(NO) + NO", "eV": {"ωB97M-V": 1.82, "PBE0-D3(BJ)": 2.08, "r²SCAN-D4": 2.55, "B2GP-PLYP-D3(BJ)": 1.82, "CCSD(T)": 1.98}, "agreement": "They agree on its sign, and span 0.73 eV (40% of ωB97M-V's).", "of_which_eV": {"zero-point": -0.07, "spin–orbit": 0.0}}, {"dissociative ionisation": "e⁻ + Fe(CO)(NO)2 → Fe(CO)(NO)⁺ + NO + 2 e⁻", "eV": {"ωB97M-V": 8.94, "PBE0-D3(BJ)": 9.35, "r²SCAN-D4": 10.12, "B2GP-PLYP-D3(BJ)": 8.92, "CCSD(T)": 9.18}, "agreement": "They agree on its sign, and span 1.20 eV (13% of ωB97M-V's).", "of_which_eV": {"zero-point": -0.08, "spin–orbit": -0.01}, "dissociation_energy_of_Fe(CO)(NO)2⁺_into_these_in_ωB97M-V_eV": 1.21}, {"dissociative ionisation": "e⁻ + Fe(CO)(NO)2 → Fe(CO)(NO) + NO⁺ + 2 e⁻", "eV": {"ωB97M-V": 11.17, "PBE0-D3(BJ)": 11.65, "r²SCAN-D4": 12.14, "B2GP-PLYP-D3(BJ)": 11.16, "CCSD(T)": 11.19}, "agreement": "They agree on its sign, and span 0.98 eV (9% of ωB97M-V's).", "of_which_eV": {"zero-point": -0.04, "spin–orbit": 0.0}, "dissociation_energy_of_Fe(CO)(NO)2⁺_into_these_in_ωB97M-V_eV": 3.44}, {"dissociative attachment": "e⁻ + Fe(CO)(NO)2 → Fe(CO)(NO)⁻ + NO", "eV": {"ωB97M-V": 0.6, "PBE0-D3(BJ)": 0.85, "r²SCAN-D4": 1.5, "B2GP-PLYP-D3(BJ)": 0.27, "CCSD(T)": 0.66}, "agreement": "They agree on its sign, and span 1.23 eV (205% of ωB97M-V's).", "of_which_eV": {"zero-point": -0.08, "spin–orbit": 0.0}, "dissociation_energy_of_Fe(CO)(NO)2⁻_into_these_in_ωB97M-V_eV": 2.04}, {"dissociative attachment": "e⁻ + Fe(CO)(NO)2 → Fe(CO)(NO) + NO⁻", "eV": {"ωB97M-V": 1.72, "PBE0-D3(BJ)": 1.88, "r²SCAN-D4": 2.26, "B2GP-PLYP-D3(BJ)": 1.76, "CCSD(T)": 1.98}, "agreement": "They agree on its sign, and span 0.54 eV (31% of ωB97M-V's).", "of_which_eV": {"zero-point": -0.1, "spin–orbit": 0.0}, "dissociation_energy_of_Fe(CO)(NO)2⁻_into_these_in_ωB97M-V_eV": 3.16}, {"ion pair": "e⁻ + Fe(CO)(NO)2 → Fe(CO)(NO)⁺ + NO⁻ + e⁻", "eV": {"ωB97M-V": 8.83, "PBE0-D3(BJ)": 9.15, "r²SCAN-D4": 9.83, "B2GP-PLYP-D3(BJ)": 8.86, "CCSD(T)": 9.18}, "agreement": "They agree on its sign, and span 1.00 eV (11% of ωB97M-V's).", "of_which_eV": {"zero-point": -0.11, "spin–orbit": 0.0}}]}], "notes": ["In ωB97M-V the lowest dissociative ionisation here is e⁻ + Fe(CO)(NO)2 → Fe(NO)2⁺ + CO + 2 e⁻, at 8.88 eV. It's the lowest in the other methods too.", "In ωB97M-V the lowest dissociative attachment here is e⁻ + Fe(CO)(NO)2 → Fe(NO)2⁻ + CO, at -0.90 eV. It's the lowest in the other methods too."]}, "structures": [{"species": "Fe(CO)(NO)2", "spin": "singlet", "⟨S²⟩_in_ωB97M-V": 2.51, "starts_relaxed": {"by the learned potential": 32, "by DFT": 5}, "in_ωB97X-D3(BJ)": {"parts": [{"part": "Fe", "count": 1, "Hirshfeld_charge_e": 0.26, "Hirshfeld_spin": 2.55}, {"part": "CO", "count": 1, "distances_Å": {"Fe–C": 1.939}, "Hirshfeld_charge_e": 0.07, "Hirshfeld_spin": -0.07}, {"part": "NO", "count": 2, "distances_Å": {"Fe–N": 1.749}, "Hirshfeld_charge_e": -0.16, "Hirshfeld_spin": -1.24}], "angles_degrees": {"C–Fe–N": [109], "N–Fe–N": [143]}, "zero_point_energy_eV": 0.584, "harmonic_wavenumbers_cm⁻¹": "41 66 67 228 252 285 329 334 396 432 508 561 1846 1882 2196", "atoms_Å": "Fe 0.000 0.000 0.000; C 1.107 -1.138 -1.113; O 1.752 -1.801 -1.761; N 0.306 1.667 -0.431; O 0.542 2.770 -0.752; N -0.943 -1.012 1.071; O -1.555 -1.726 1.771"}}, {"species": "Fe(CO)(NO)2⁺", "spin": "doublet", "⟨S²⟩_in_ωB97M-V": 2.44, "starts_relaxed": {"by the learned potential": 18, "by DFT": 8}, "in_ωB97X-D3(BJ)": {"parts": [{"part": "Fe", "count": 1, "Hirshfeld_charge_e": 0.45, "Hirshfeld_spin": 2.8}, {"part": "CO", "count": 1, "distances_Å": {"Fe–C": 2.116}, "Hirshfeld_charge_e": 0.27, "Hirshfeld_spin": 0.05}, {"part": "NO", "count": 1, "distances_Å": {"Fe–N": 1.739}, "Hirshfeld_charge_e": 0.13, "Hirshfeld_spin": -0.94}, {"part": "NO", "count": 1, "distances_Å": {"Fe–N": 1.757}, "Hirshfeld_charge_e": 0.16, "Hirshfeld_spin": -0.9}], "angles_degrees": {"C–Fe–N": [116, 124], "N–Fe–N": [119]}, "zero_point_energy_eV": 0.577, "harmonic_wavenumbers_cm⁻¹": "22 58 66 249 258 259 269 285 355 394 461 489 1823 1977 2336", "atoms_Å": "Fe 0.000 0.000 0.000; C 1.168 -1.208 -1.285; O 1.787 -1.832 -1.970; N 0.092 1.717 -0.257; O 0.027 2.853 -0.278; N -1.083 -0.624 1.235; O -1.832 -0.826 2.063"}}, {"species": "Fe(CO)(NO)2⁻", "spin": "doublet", "⟨S²⟩_in_ωB97M-V": 2.64, "starts_relaxed": {"by the learned potential": 18, "by DFT": 7}, "in_ωB97X-D3(BJ)": {"parts": [{"part": "Fe", "count": 1, "Hirshfeld_charge_e": -0.03, "Hirshfeld_spin": -2.01}, {"part": "CO", "count": 1, "distances_Å": {"Fe–C": 1.854}, "Hirshfeld_charge_e": -0.25, "Hirshfeld_spin": 0.34}, {"part": "NO", "count": 2, "distances_Å": {"Fe–N": 1.742}, "Hirshfeld_charge_e": -0.36, "Hirshfeld_spin": 1.33}], "angles_degrees": {"C–Fe–N": [114, 115], "N–Fe–N": [131]}, "zero_point_energy_eV": 0.559, "harmonic_wavenumbers_cm⁻¹": "62 67 70 216 237 271 319 414 426 443 511 514 1736 1753 1974", "atoms_Å": "Fe 0.000 0.000 0.000; C -0.422 1.034 -1.480; O -0.689 1.682 -2.408; N -1.257 -0.074 1.204; O -2.086 -0.169 2.063; N 1.580 -0.734 -0.056; O 2.653 -1.266 -0.038"}}], "notes_on_the_results": {"doubts": ["ωB97M-V is 0.45 eV from CCSD(T) for Fe(CO)(NO)2 → Fe(NO)2 + CO (and over 0.35 eV for the vertical ionisation energy), so the main value is unsure.", "In ωB97M-V, Fe(CO)(NO)2 is a mixture of spins (⟨S²⟩ is 2.51, against 0.00 for a pure singlet), and no energy is corrected for that.", "In ωB97M-V, Fe(CO)(NO)2⁺ is a mixture of spins (⟨S²⟩ is 2.44, against 0.75 for a pure doublet), and no energy is corrected for that.", "In ωB97M-V, Fe(CO)(NO)2⁻ is a mixture of spins (⟨S²⟩ is 2.64, against 0.75 for a pure doublet), and no energy is corrected for that.", "In ωB97M-V, Fe(NO)2 is a mixture of spins (⟨S²⟩ is 3.01, against 0.00 for a pure singlet), and no energy is corrected for that.", "In ωB97M-V, Fe(NO)2⁺ is a mixture of spins (⟨S²⟩ is 2.52, against 0.75 for a pure doublet), and no energy is corrected for that.", "In ωB97M-V, Fe(NO)2⁻ is a mixture of spins (⟨S²⟩ is 2.95, against 0.75 for a pure doublet), and no energy is corrected for that.", "In ωB97M-V, Fe(CO)(NO) is a mixture of spins (⟨S²⟩ is 2.26, against 0.75 for a pure doublet), and no energy is corrected for that.", "The methods disagree on the spin of Fe(CO)(NO)⁺: the quintet is lower in B2GP-PLYP-D3(BJ), by up to 0.29 eV. The relaxed Fe(CO)(NO)⁺ is taken as the triplet in every method.", "In ωB97M-V, Fe(CO)(NO)⁺ is a mixture of spins (⟨S²⟩ is 2.93, against 2.00 for a pure triplet), and no energy is corrected for that.", "In ωB97M-V, Fe(CO)(NO)⁻ is a mixture of spins (⟨S²⟩ is 2.52, against 0.00 for a pure singlet), and no energy is corrected for that.", "In ωB97M-V, Fe(CO)(NO)2⁺ at the neutral's structure is a mixture of spins (⟨S²⟩ is 2.19, against 0.75 for a pure doublet), and no energy is corrected for that.", "In ωB97M-V, Fe(CO)(NO)2⁻ at the neutral's structure is a mixture of spins (⟨S²⟩ is 2.67, against 0.75 for a pure doublet), and no energy is corrected for that.", "In ωB97M-V, Fe(CO)(NO)2 at the anion's structure is a mixture of spins (⟨S²⟩ is 2.49, against 0.00 for a pure singlet), and no energy is corrected for that."]}, "run_times": ["search over shapes, conformers and spins, with the learned potential OrbMol-v2, 3 runs (5 to 7 atoms): 16 to 31 s each on 4 vCPUs (AMD EPYC).", "ωB97X-D3(BJ) relaxations of a neutral species, with its vibrations, and its single points in four functionals and with spin–orbit coupling, and its ions at that structure, its Hartree–Fock orbitals and its dipole in small fields, in PySCF (7 atoms): 1,275 s on 8 vCPUs (AMD EPYC).", "CCSD(T) in a quadruple-zeta basis, in PySCF, 6 runs (7 atoms): 1,380 to 2,454 s each on 32 vCPUs (AMD EPYC, Intel Xeon).", "search over the ions' shapes, conformers and spins, with the learned potential OrbMol-v2, 3 runs (5 to 7 atoms): 19 to 34 s each on 4 vCPUs (AMD EPYC).", "ωB97X-D3(BJ) relaxations of a cation, with its vibrations, and its single points in four functionals and with spin–orbit coupling, in PySCF (7 atoms): 855 s on 8 vCPUs (AMD EPYC).", "ωB97X-D3(BJ) relaxations of an anion, with its vibrations, and its single points in four functionals and with spin–orbit coupling, in PySCF (7 atoms): 916 s on 8 vCPUs (AMD EPYC).", "ωB97X-D3(BJ) relaxations of a neutral species, with its vibrations, and its single points in four functionals and with spin–orbit coupling, and its ions at that structure, its Hartree–Fock orbitals and its dipole in small fields, in PySCF, 4 runs (2 to 5 atoms): 21 to 1,225 s each on 4 vCPUs (AMD EPYC).", "CCSD(T) in a quadruple-zeta basis, in PySCF, 12 runs (5 atoms): 81 to 1,064 s each on 16 vCPUs (AMD EPYC, Intel Xeon).", "ωB97X-D3(BJ) relaxations of a cation, with its vibrations, and its single points in four functionals and with spin–orbit coupling, in PySCF, 4 runs (2 to 5 atoms): 20 to 1,175 s each on 4 vCPUs (AMD EPYC).", "ωB97X-D3(BJ) relaxations of an anion, with its vibrations, and its single points in four functionals and with spin–orbit coupling, in PySCF, 3 runs (2 to 5 atoms): 55 to 1,328 s each on 4 vCPUs (AMD EPYC).", "CCSD(T) in a quadruple-zeta basis, in PySCF, 5 runs (2 atoms): 7 to 22 s each on 4 vCPUs (AMD EPYC).", "ωB97X-D3(BJ) relaxations of an anion, in PySCF (2 atoms): 14 s on 4 vCPUs (AMD EPYC).", "a repeat of two charges' ωB97M-V single points, for the orbital between them, in PySCF, 3 runs (7 atoms): 151 to 167 s each on 8 vCPUs (Intel Xeon)."]}